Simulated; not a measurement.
{"film": "amorphous SiBCN with 8% H", "guest": "Be", "charge": "0", "method": "Plane-wave PAW DFT in our DFT code, at Γ, in fixed periodic cells with one added atom of the guest. Many starts were proposed by a learned potential, and r²SCAN found every structure here, with a cutoff of 330 eV, coarse grids and a held total spin. Energies are single points at those structures, with a free spin and the program's search for lower electronic states, in r²SCAN, r²SCAN+rVV10 and PBEsol at 570 eV, and in HSE06 and DD-PBE0 at 510 eV. (The cutoffs are smooth, and the program's warnings quote their upper ends, 10% higher.) Another method may prefer another site, spin or path than r²SCAN's. DD-PBE0 is PBE0 with 1/ε∞ of exact exchange, here 0.27. A full shell with a wide gap was tested for a magnetic state only in r²SCAN. There is no spin–orbit coupling, and no thermal or zero-point term. A cell's highest filled and lowest empty Kohn–Sham levels are given where they lie at the guest, shifted for its images, which can put them outside the gap.", "cells": "The film is modelled by 5 periodic cells, with no surface, which were chosen from 12 for a low energy and a wide gap. Each was built from chosen groups, with no dangling bond, by Wooten, Winer and Weaire's bond switching on our own rough springs, at a chosen 2.3 g/cm³, so its chemistry is assumed, and a deposited film has more defects. The learned potential PET-MAD-S 1.6 then relaxed each, with or without a brief anneal, and kept whichever of 20 or more local disturbances lowered it, and r²SCAN+rVV10 relaxed it to zero stress. This record uses 3 of them. Once relaxed, the first has a threefold Si, a twofold B and two threefold C, and the second a twofold N.", "check_against_measurements": "This film and charge haven't been checked. In the method's main check, which it missed, singly charged ions' barriers in SiO₂ and As₂Se₃ were about a quarter too low. Six looser comparisons were from 56% too low to 31% too high, and four disputed or doubtful measurements were missed by factors of 2 to 9.", "known_errors": "Cells' barriers scatter by a median 21% of their mean. A missed chain leaves a barrier too high, and a missed site too low. Searched twice as hard from another seed, 11 barriers under 2.8 eV moved by a mean of 7% (37% at worst). Higher ones are usually too high: 11 moved by a mean of 12% (39% at worst), mostly downwards. The RPA, at r²SCAN's structures, differed from 113 full shells' barriers by a mean of 4%, and VASP's r²SCAN from 14 barriers by 1%. In cells four times as large, 9 barriers at charge +1 moved by a mean of 1.4%, and 3 other saddles weren't found again. Real films have rarer and deeper traps, and other defects, than a few small cells do.", "film_alone": {"atoms_in_a_cell": {"Si": 28, "B": 24, "N": 54, "C": 8, "H": 10}, "density_g_per_cm3": 2.4, "r²SCAN_permittivity_at_Γ_as_a_median_of_three_cells": {"static": 6.78, "optical": 3.76}, "gap_at_Γ_eV": {"r²SCAN": 2.57, "r²SCAN+rVV10": 2.55, "PBEsol": 2.1, "HSE06": 3.32, "DD-PBE0": 4.23}, "flaws_summed_over_these_cells": {"Si with 3 bonds": 1, "Si with 5 bonds": 1, "B with 2 bonds": 1, "N with 4 bonds": 4, "C with 3 bonds": 2, "N with 2 bonds": 1, "B with 4 bonds": 2}}, "definitions": "A cell's barrier is the highest top on the lowest chain of hops found that takes the guest from its lowest site to a site at least 10 Å away, and counts from the lowest site. The search, in r²SCAN, pulled the guest from the low sites in many directions, ran elastic bands between some of them, converged the saddles that mattered, and relaxed to both sides of each. The other methods were run only at the first site and r²SCAN's one or two highest tops, so they can miss their own highest. It's that atom's own barrier, with no field and no other defect. The charge is the whole cell's, and the barrier has no correction for its images. The film's strain energy is that of its atoms as they stand, with the guest taken away, over the untouched film. Its lasting change compares the last site with the first, each emptied and relaxed. Two of the film's atoms count as bonded up to 0.33 Å over their covalent radii's sum, unless both are Si, Ge, B or P and they share two or more N, O or C neighbours. A bond is listed as broken or made only if their distance also changes by over 0.5 Å, and a metal's contacts with metals, Si or Ge aren't listed.", "this_charge's_mean_energy_over_the_stablest_at_mid-gap_eV": {"r²SCAN": 0.0, "HSE06": 0.0}, "methods_spread_percent_of_r²SCAN's": 15, "methods_agree_on_the_cells'_order": false, "by_cell": {"cell 1": {"search": "5 paths that a learned potential proposed, 615 pulls (267 of them drawing together atoms of the film that had lost a bond) and 12 bands met 337 sites and 60 converged saddles, in 36,491 force calls, of which the last 1,384 gained little or nothing.", "r²SCAN": {"lowest_site": {"film's_bonds_changed": {"broken": {"Si–N": 4, "Si–C": 2, "B–C": 1, "N–H": 3}, "made": {"Si–N": 4, "Si–C": 2, "Si–H": 1, "B–N": 1, "N–H": 2}}, "neighbours_Å": "N 1.64, N 1.65, N 1.72", "guest's_Bader_charge_e": 1.73, "cell's_moment_μB": 0, "film's_strain_energy_eV": 1.39, "atoms_within_3.6_Å_of_the_guest_xyz": "N 0.80 -1.25 0.70; N -0.43 0.99 1.25; N -0.61 -0.21 -1.60; B 0.17 -1.11 -2.34; Si -0.32 -2.46 0.76; Si -2.05 1.40 0.94; H 2.11 -1.27 -1.22; Si -1.82 0.96 -1.97; N -2.73 0.68 -0.48; Si 2.15 -0.99 1.65; N 1.55 -1.48 -2.03; Si 0.61 1.53 2.55; C -2.13 -1.96 1.24; N 2.19 0.63 2.33; Si -3.23 -0.97 -0.10; N -0.88 2.41 -2.22; H -0.88 -0.73 3.29; N -0.30 -3.49 -0.62"}, "highest_top": {"distance_from_the_lowest_site_Å": 8.0, "film's_bonds_changed_since_then": {"broken": {"Si–H": 1}, "made": {"Si–C": 1, "B–H": 1, "B–N": 1}}, "neighbours_Å": "H 1.44, N 1.93, N 2.02, N 2.07, Si 2.27", "guest's_Bader_charge_e": 1.72, "cell's_moment_μB": 0, "film's_strain_energy_eV": 1.23, "atoms_within_3.6_Å_of_the_guest_xyz": "H -0.65 -1.24 0.34; N -1.07 1.41 -0.76; N 1.58 -1.24 -0.19; N 0.71 0.58 1.85; B 0.37 -2.08 0.18; Si 1.66 -0.07 -1.56; N 0.21 -0.34 -2.27; H 1.29 1.32 1.44; N 1.68 1.56 -0.71; B -0.61 1.31 2.01; Si 0.13 2.50 -0.24; Si -2.80 0.20 0.25; Si -0.88 -1.55 -2.25; C -2.07 0.63 2.08; N -0.13 -2.87 -1.09; N -0.45 2.67 1.49; C -2.62 -1.08 -1.53; N 0.38 -2.86 1.51; Si 3.05 -1.60 0.62; Si -2.35 1.96 -1.79"}, "hops": [{"top_eV": 1.33, "neighbours_at_the_top_Å": "N 1.57, N 1.58", "next_site_eV": 0.32, "neighbours_there_Å": "N 1.59, N 1.66, N 1.70", "guest_moves_Å": 1.3, "film's_largest_move_Å": 1.6, "lesser_sites_passed": 1}, {"top_eV": 1.49, "neighbours_at_the_top_Å": "N 1.67, N 1.76, N 2.23", "next_site_eV": 0.86, "neighbours_there_Å": "N 1.67, N 1.68, C 1.95, B 1.98", "guest_moves_Å": 1.7, "film's_largest_move_Å": 2.2, "lesser_sites_passed": 1}, {"top_eV": 1.98, "neighbours_at_the_top_Å": "N 1.55, C 1.80, B 2.17", "next_site_eV": 1.33, "neighbours_there_Å": "N 1.55, C 1.78, B 2.15", "guest_moves_Å": 0.4, "film's_largest_move_Å": 1.4}, {"top_eV": 3.08, "neighbours_at_the_top_Å": "N 1.59, N 1.60, C 1.81, B 1.87, Si 2.12", "next_site_eV": 1.86, "neighbours_there_Å": "N 1.65, N 1.74, N 1.74, N 1.86", "guest_moves_Å": 4.2, "film's_largest_move_Å": 1.6, "lesser_sites_passed": 4}, {"top_eV": 2.73, "top_is": "the highest point of a pull or a band, as no saddle converged", "neighbours_at_the_top_Å": "N 1.63, N 1.68, N 1.88, B 2.11", "next_site_eV": 1.7, "neighbours_there_Å": "N 1.72, N 1.72, N 1.74, N 1.83", "guest_moves_Å": 2.7, "film's_largest_move_Å": 1.7, "lesser_sites_passed": 1}, {"neighbours_at_the_top_Å": "H 1.44, N 1.93, N 2.02, N 2.07, Si 2.27", "next_site_eV": 0.86, "neighbours_there_Å": "N 1.50, N 1.51", "guest_moves_Å": 4.0, "film's_largest_move_Å": 0.7, "lesser_sites_passed": 1}], "film's_bonds_changed_at_the_end": {"broken": {"Si–H": 1}, "made": {"Si–C": 1, "B–H": 1, "B–N": 1}}, "lasting_change_in_the_film_eV": -1.52}}, "cell 2": {"search": "8 paths that a learned potential proposed, 741 pulls (263 of them drawing together atoms of the film that had lost a bond) and 12 bands met 269 sites and 69 converged saddles, in 30,044 force calls, of which the last 7,618 gained little or nothing.", "r²SCAN": {"lowest_site": {"film's_bonds_changed": {"broken": {"Si–N": 2, "B–N": 1, "N–H": 1}, "made": {"Si–N": 2, "Si–B": 1, "B–N": 1, "N–H": 1}}, "neighbours_Å": "N 1.61, N 1.65, N 1.68", "guest's_Bader_charge_e": 1.72, "cell's_moment_μB": 0, "film's_strain_energy_eV": 2.58}, "highest_top": {"distance_from_the_lowest_site_Å": 2.3, "film's_bonds_changed_since_then": {"broken": {"Si–C": 1}}, "neighbours_Å": "N 1.69, N 1.87, N 1.91, B 1.96, B 2.06, N 2.08, N 2.17", "guest's_Bader_charge_e": 1.72, "cell's_moment_μB": 0, "film's_strain_energy_eV": 3.65, "atoms_within_3.6_Å_of_the_guest_xyz": "N -1.20 1.19 0.12; N 1.21 -1.41 0.12; N 1.38 0.98 0.88; B -0.31 1.60 -1.09; B 0.20 -1.62 1.25; N -0.40 0.46 -1.98; N -0.01 -0.49 2.11; Si 2.42 0.07 0.01; Si -1.07 0.90 2.06; B 1.28 0.34 2.27; H 0.27 0.40 -2.75; N 0.65 2.63 -1.31; B 1.26 2.20 1.67; N 2.54 0.86 -1.51; B 1.85 -2.49 -0.73; Si -2.09 0.07 -2.50; H -3.17 -0.60 -0.52; N -0.46 -2.83 1.62; N -2.86 -0.95 -1.42; Si -2.70 1.94 -0.48; C 0.21 2.00 2.73; B 1.93 2.08 -1.99; H 0.34 -2.79 -2.18"}, "hops": [{"top_eV": 3.44, "neighbours_at_the_top_Å": "N 1.69, N 1.87, N 1.91, B 1.96, B 2.06, N 2.08, N 2.17", "next_site_eV": 2.51, "neighbours_there_Å": "N 1.54, N 1.69, C 1.94, B 1.98, Si 2.33", "guest_moves_Å": 3.0, "film's_largest_move_Å": 1.5}, {"top_eV": 2.98, "neighbours_at_the_top_Å": "N 1.59, C 1.83, B 1.98, N 2.16, N 2.21, B 2.35", "next_site_eV": 2.39, "neighbours_there_Å": "N 1.69, C 1.79, N 1.81, C 1.95, Si 2.20", "guest_moves_Å": 1.5, "film's_largest_move_Å": 1.1}, {"top_eV": 3.19, "neighbours_at_the_top_Å": "N 1.66, N 1.67, C 1.76, Si 2.03, N 2.19, C 2.30", "next_site_eV": 1.38, "neighbours_there_Å": "N 1.66, N 1.67, C 1.81", "guest_moves_Å": 2.1, "film's_largest_move_Å": 1.1, "lesser_sites_passed": 3}, {"top_eV": 2.43, "neighbours_at_the_top_Å": "N 1.62, C 2.09, N 2.17", "next_site_eV": 1.03, "neighbours_there_Å": "N 1.65, N 1.68", "guest_moves_Å": 2.6, "film's_largest_move_Å": 1.1, "lesser_sites_passed": 2}, {"top_eV": 1.34, "neighbours_at_the_top_Å": "N 1.64, N 1.90, N 2.16", "next_site_eV": 0.53, "neighbours_there_Å": "N 1.63, N 1.68, N 1.91", "guest_moves_Å": 1.3, "film's_largest_move_Å": 1.1}, {"top_eV": 2.17, "neighbours_at_the_top_Å": "N 1.50, N 1.58", "next_site_eV": 0.94, "neighbours_there_Å": "N 1.63, N 1.74, N 1.80", "guest_moves_Å": 3.5, "film's_largest_move_Å": 1.0}], "film's_bonds_changed_at_the_end": {"broken": {"Si–N": 1, "N–H": 1}, "made": {"N–H": 1}}, "lasting_change_in_the_film_eV": -0.89}}, "cell 3": {"search": "6 paths that a learned potential proposed, 779 pulls (202 of them drawing together atoms of the film that had lost a bond) and 15 bands met 269 sites and 73 converged saddles, in 27,944 force calls, of which the last 7,536 gained little or nothing.", "r²SCAN": {"lowest_site": {"film's_bonds_changed": {"broken": {"Si–N": 6, "Si–C": 1, "B–C": 2, "B–N": 3}, "made": {"Si–N": 5, "Si–B": 1, "B–N": 3, "B–C": 1}}, "neighbours_Å": "C 1.61, N 1.62, N 1.71", "guest's_Bader_charge_e": 1.7, "cell's_moment_μB": 0, "highest_filled_level": {"over_the_film's_valence_edge_eV": 0.48, "share_on_the_guest": 0.05}, "film's_strain_energy_eV": 1.59, "atoms_within_3.6_Å_of_the_guest_xyz": "C -1.60 -0.11 -0.06; N 0.93 -0.05 -1.33; N 1.24 0.68 0.97; B -1.95 0.93 -1.12; Si 1.87 1.43 -0.63; Si 1.72 -1.58 -1.08; B 0.61 1.58 1.96; B 0.14 0.14 -2.66; N -0.28 0.89 2.78; C -1.00 1.34 -2.44; Si 2.50 -0.37 1.64; Si -2.72 -0.62 1.13; N 0.87 2.68 -1.26; N 0.59 -2.91 -1.09; N 2.85 -1.39 0.23; Si 0.16 -0.66 3.40; N -0.62 -2.02 2.80; B 0.03 2.58 -2.42; C -0.32 -1.32 -3.32"}, "highest_top": {"distance_from_the_lowest_site_Å": 3.4, "film's_bonds_changed_since_then": {"broken": {"Si–N": 2, "B–N": 2, "B–C": 1}, "made": {"Si–N": 3, "Si–C": 1, "B–C": 1, "B–N": 2}}, "neighbours_Å": "N 1.79, C 1.92, B 2.02", "guest's_Bader_charge_e": 1.66, "cell's_moment_μB": 0, "film's_strain_energy_eV": 1.65, "atoms_within_3.6_Å_of_the_guest_xyz": "N 0.01 1.77 0.22; C 1.74 0.04 0.80; B 1.48 1.38 0.06; N -1.82 0.81 -1.33; Si -1.04 1.52 1.58; N -2.30 0.36 0.97; N 0.83 -2.40 -0.96; Si 1.13 -0.53 2.47; Si -0.99 2.37 -1.12; N -0.20 0.66 2.84; B -2.89 0.94 -0.23; B 0.07 -2.29 -2.18; C 2.22 1.92 -1.28; B 1.19 1.91 -2.46; B 1.53 -0.45 -2.94; N -1.23 -3.07 0.94; B 3.17 0.67 -1.33; N 0.30 -1.99 2.92"}, "hops": [{"top_eV": 2.0, "neighbours_at_the_top_Å": "C 1.65, N 1.66, N 1.68, Si 2.19, Si 2.28", "next_site_eV": 0.78, "neighbours_there_Å": "N 1.66, C 1.74, N 1.79, N 1.95, Si 2.29", "guest_moves_Å": 1.3, "film's_largest_move_Å": 1.5, "lesser_sites_passed": 5}, {"top_eV": 2.2, "neighbours_at_the_top_Å": "N 1.65, C 1.67, N 1.74", "next_site_eV": 0.52, "neighbours_there_Å": "C 1.61, N 1.66, N 1.68", "guest_moves_Å": 1.3, "film's_largest_move_Å": 1.5, "lesser_sites_passed": 1}, {"top_eV": 3.15, "neighbours_at_the_top_Å": "C 1.58, N 1.66", "next_site_eV": 1.61, "neighbours_there_Å": "N 1.67, C 1.75, N 1.86, Si 2.28", "guest_moves_Å": 3.0, "film's_largest_move_Å": 1.5, "lesser_sites_passed": 4}, {"neighbours_at_the_top_Å": "N 1.79, C 1.92, B 2.02", "next_site_eV": 1.05, "neighbours_there_Å": "N 1.61, N 1.78, N 1.85", "guest_moves_Å": 4.8, "film's_largest_move_Å": 1.1, "lesser_sites_passed": 5}, {"top_eV": 2.35, "neighbours_at_the_top_Å": "N 1.66, N 1.67", "next_site_eV": 0.84, "neighbours_there_Å": "N 1.62, N 1.72, N 1.79", "guest_moves_Å": 2.0, "film's_largest_move_Å": 1.1, "lesser_sites_passed": 1}, {"top_eV": 1.89, "neighbours_at_the_top_Å": "N 1.63, N 1.73, C 2.29", "next_site_eV": 1.43, "neighbours_there_Å": "N 1.59, N 1.67, C 1.75", "guest_moves_Å": 1.8, "film's_largest_move_Å": 1.0, "lesser_sites_passed": 1}], "film's_bonds_changed_at_the_end": {"broken": {"Si–N": 3, "B–N": 2, "B–C": 2}, "made": {"Si–N": 4, "Si–C": 1, "B–C": 1, "B–N": 2}}, "lasting_change_in_the_film_eV": 1.17}}}, "doubts": ["Some of these results are doubtful; see the notes after them."], "notes_on_the_results": {"doubts": ["At the lowest site in cell 1, the guest binds to or undoes a flaw of the cell's own (C with 3 bonds, N with 4 bonds, Si with 3 bonds, Si with 5 bonds), which may hold some of the charge, and may be rarer in a real film.", "The search in cell 1 was still finding lower chains or sites near its end.", "At the lowest site in cell 2, the guest binds to or undoes a flaw of the cell's own (N with 2 bonds), which may hold some of the charge, and may be rarer in a real film.", "At the lowest site in cell 3, the guest binds to or undoes a flaw of the cell's own (B with 4 bonds, N with 4 bonds), which may hold some of the charge, and may be rarer in a real film.", "In cell 3 the guest leaves the film damaged, so a lower way probably exists, which may be a collective one."]}, "run_times": ["further relaxations at one charge, in r²SCAN at the searches' cutoff, in our DFT code, 3 runs (125 atoms): 76 to 119 s each on one H100.", "a stretch of the search for hops, in r²SCAN at the searches' cutoff, in our DFT code, 7 runs (125 atoms): 319 to 2,938 s each on one H100.", "searches for saddles and their ends with a learned potential, and not DFT, 6 runs (125 atoms): 638 to 772 s each on one shared H100.", "saddles from proposed paths, in r²SCAN at the searches' cutoff, in our DFT code, 3 runs (125 atoms): 128 to 186 s each on one H100.", "bands that could complete a lower chain, in r²SCAN at the searches' cutoff, in our DFT code, 3 runs (125 atoms): 16 to 31 s each on one H100.", "single points in r²SCAN, with the search for lower states, in our DFT code, 12 runs (124 to 125 atoms): 120 to 615 s each on 8 vCPUs (AMD EPYC 9755).", "single points in r²SCAN, then r²SCAN+rVV10, then PBEsol, with the search for lower states, in our DFT code, 7 runs (125 atoms): 72 to 116 s each on 8 vCPUs (AMD EPYC 9755).", "single points in HSE06, then DD-PBE0, with the search for lower states, in our DFT code, 7 runs (125 atoms): 15 to 19 s each on one H100.", "relaxations of the film with the guest taken out, in r²SCAN at the searches' cutoff, in our DFT code, 3 runs (124 atoms): 334 to 749 s each on 4 vCPUs (AMD EPYC 9755)."]}